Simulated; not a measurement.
{"formula": "Hf2Mn", "space_group": "Fd-3m", "property": "magnetocrystalline anisotropy and orbital moments", "method": {"name": "r²SCAN with spin–orbit coupling, in the projected form, by second variation, summed by tetrahedra, without the spins' canting", "program": "dft", "known_error": "On 20 ferromagnetic metals in our tests, given their measured structures and orders, it had the measured easy direction for 16 and the anisotropy constant within a factor of two for 10, but another order can reverse its sign. r²SCAN has no unique form for spins that can tilt. On 60 random magnets with small cells, in the DFT code but with smearing, older PAW data and coarser k-meshes, the spin–orbit part in its multicollinear form, which we trust less, differed from the projected form's by a median of 21%, and had the other sign for 6."}, "notes": ["With so heavy an element, second variation can be a third off a self-consistent result.", "The anisotropy is for 0 K, and includes the dipolar energy. We haven't tested the orbital moments against measurements.", "An element's sites are numbered as they come in the structure.", "The remaining notes are on the crystal's structure and ground state.", "r²SCAN can give a metal moments that are too large, or that the real one lacks, and can choose the wrong order.", "r²SCAN's large moments on Mn made several metals' volumes over 5% too large in our tests."], "caution": "The crystal's structure or ground state is in some doubt; see the notes after the results.", "structure": {"origin_choice": 2, "cell": {"a": 12.25}, "sites": [["Hf", "16c", 0, 0, 0], ["Hf", "48f", 0.4363, 0.125, 0.125], ["Mn", "32e", 0.2113, 0.2113, 0.2113]], "relaxed_in": "r²SCAN", "starting_structure": "a calculated one from the Materials Project"}, "values": {"anisotropy_constant_MJ_per_m3": -3.98, "anisotropy_energy_meV_per_magnetic_atom": -1.4, "easy_plane_at_right_angles_to": "c", "direction_is_clear_of_the_k_point_error": true, "orbital_moments_μB": {"spins along c": {"Hf2": -0.061, "Mn": -0.044}, "spins along a": {"Hf2": -0.052, "Mn": -0.044}}}, "ground_state": {"method": "r²SCAN", "program": "dft", "energy_above_hull_meV_per_atom": 37, "magnetic_order": "antiferromagnetic"}, "notes_on_the_results": {"notes": ["In the calculated order, spins are opposed in 2/3 of the Mn–Mn pairs at 2.99 Å. The real crystal's pattern can be another.", "Spin–orbit coupling is added to the collinear state by second variation. In r²SCAN the spin moments within atomic spheres are Hf2 ±0.37 and 0.00; Mn ±3.05 μB. The magnetic atoms are taken to be those of Mn.", "The spins lie in the plane at right angles to c. Along c they cost 1.43 meV per magnetic atom more, so K = −3.98 MJ/m³, to within about 0.26 from the k-points and how they are summed. The order has less symmetry than the crystal, and these directions are for one of its domains.", "In meV per magnetic atom, the energy along a less that along c is made of −1.22 from spin–orbit coupling in second variation with smearing, −0.19 from removing the smearing and −0.02 from the dipolar fields between the atoms (without a sample's shape). Half the change in each element's spin–orbit energy is Hf −1.06, Mn −0.04. That splits what two elements cause together equally between them, and would add up to the first part if second order were exact.", "Orbital moments are means over a site's atoms, projected on orthogonalised (Löwdin) atomic orbitals, in second variation, and positive where parallel to the atom's spin.", "The dipolar part is summed over the spin density of the run without spin–orbit coupling. It leaves out each atom's field on itself, taking an atom to be all the points that lie nearest to it.", "In its projected form, r²SCAN sees the spin density only along the direction that is being tested, so a tilt of the spins away from that direction has no exchange field. Symmetry lets the spins cant when they lie along some of these directions. The projected form leaves out the energy of that canting, which can exceed the whole anisotropy, and reverse its sign.", "The finest k-mesh has 3,375 points. The directions' energies are summed on it by tetrahedra, which have no smearing but converge more slowly with the k-mesh. The density, the spin and orbital moments and the elements' shares have a Gaussian smearing of 0.1 eV. The PAW data and the cutoff, of 528 eV, are the defaults of the DFT code.", "The remaining notes are on the crystal's structure and ground state.", "Learned potentials relaxed some other structures of this formula and put them higher, and DFT didn't calculate them, so one may still be lower.", "In its magnetic order, a distortion strains the crystal by up to 0.4% and shifts atoms by up to 0.03 Å, which is averaged out in the structure that is given."]}, "run_times": {"this_property": ["r²SCAN single point (24 atoms, 5×5×5 k-mesh, spin-polarised): 80 s on 16 vCPUs (Intel Xeon).", "NumPy and SciPy, dipolar sum over the spin density: 17 s on 16 vCPUs (Intel Xeon).", "r²SCAN single point with force-theorem magnetic anisotropy, continued from the converged state, 2 runs (24 atoms, 5×5×5 k-mesh, spin-polarised): 22 min (10×10×10 k-mesh for the non-self-consistent bands) and 31 min (15×15×15 k-mesh for the non-self-consistent bands) on 16 vCPUs (Intel Xeon).", "Together these used 15 vCPU-hours."]}}